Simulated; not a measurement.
{"formula": "Ag3BiCd2O6", "space_group": "C2/m", "property": "vacancy", "of": {"defect": "Cd vacancy", "ends_as": "Ag on Cd's site beside a vacancy of Ag", "charge": 0}, "method": {"name": "r²SCAN supercell, relaxed in a fixed cell", "program": "dft", "known_error": "In 25 pure metals the vacancy's energy was 0.3 eV from the measured one on average and up to 1.1 eV off; no alloy or metallic compound was checked, and of magnetic compounds only two oxides, whose O vacancies were 0.3 and 0.9 eV too high."}, "notes": ["It is in a supercell of 48 atoms that repeats every 9.5 Å.", "In the compound the chemical potential of Cd is at most its element's, and wherever it is lower, the vacancy costs less by as much.", "The values leave out spin–orbit coupling.", "The remaining notes are on the crystal's structure and ground state.", "r²SCAN puts Cu's and Ag's filled d levels too high, so such a compound's gap is typically 0.8 to 1.5 eV too narrow, and can close."], "values": {"formation_energy_with_its_atom_put_in_its_element_eV": 4.04, "the_same_with_no_atom_moved_eV": 5.6, "element_as": "hcp Cd (space group P6_3/mmc)", "change_of_net_moment_muB": 0.0}, "structure": {"cell": {"a": 5.834, "b": 10.142, "c": 6.689, "beta": 107.87}, "sites": [["Ag", "2a", 0, 0, 0], ["Ag", "4g", 0, 0.3494, 0], ["Bi", "2d", 0, 0.5, 0.5], ["Cd", "4h", 0, 0.1669, 0.5], ["O", "4i", 0.1289, 0, 0.3252], ["O", "8j", 0.0926, 0.3454, 0.325]], "relaxed_in": "r²SCAN", "starting_structure": "a guess, made by putting other elements into another crystal's structure, and relaxing or resizing it with learned potentials"}, "ground_state": {"method": "r²SCAN", "program": "dft", "energy_above_hull_meV_per_atom": 0, "magnetic_order": "none"}, "notes_on_the_results": {"notes": ["Relaxing moves the nearest atoms: 6 O by between 0.33 Å inwards and 0.27 Å outwards. One Ag atom moves into the empty site and leaves its own, so the defect is an antisite beside a vacancy of Ag. The distances that shorten by 0.4 Å or more, to under 3.6 Å, are 1 Ag–O from 5.97 to 2.05 Å, 1 Ag–O from 4.18 to 2.09 Å, 1 Ag–O from 4.83 to 2.11 Å, 1 Ag–Bi from 6.18 to 3.31 Å, 1 Ag–Bi from 5.13 to 3.42 Å, 1 Ag–Cd from 5.07 to 3.38 Å and 6 more, which may include new bonds.", "A learned potential (PET-OMat) gave DFT its first guess, and found no other low minimum by pushing the atoms around this vacancy. The potential also relaxed nearby atoms of other elements into the empty site. Only its lowest result was a further starting structure for DFT, with one Ag moved in from 3.8 Å away. That led to the lowest form. No run began with a new bond between the anions around the site that the Ag left, which might lower the form with the moved Ag. A form with the site still empty could persist behind a barrier, which wasn't calculated. Such a search can miss a still lower form. Also relaxed: the same site from its first guess, 0.86 eV higher (its largest move is O's 0.21 Å)."]}, "run_times": {"this_property": ["The learned potential PET-OMat, relaxations of a supercell with a vacancy (47 atoms, 1 defect position): 50 s on 16 vCPUs (AMD EPYC).", "r²SCAN relaxation in a fixed cell (47 atoms, 24 k-points, 5 steps): 42 s on 16 vCPUs (AMD EPYC).", "r²SCAN single point, 5 runs: from 17 s (12 atoms, 720 k-points) to 2.2 min (47 atoms, 180 k-points) on 16 vCPUs (AMD EPYC), summing to 4.8 min.", "r²SCAN single point (12 atoms, 96 k-points): 13 s on 4 vCPUs (AMD EPYC).", "r²SCAN relaxation in a fixed cell, 2 runs (24 k-points): 79 s (47 atoms, 6 steps) and 2.0 min (48 atoms, 5 steps) on 16 vCPUs (Intel Xeon).", "r²SCAN single point, 2 runs (47 atoms, 24 k-points, spin-polarised): 3.6 to 5.1 min each on 4 vCPUs (Intel Xeon).", "r²SCAN single point (47 atoms, 180 k-points): 7.1 min on 16 vCPUs (Intel Xeon).", "Together these used 5.0 vCPU-hours.", "Its runs, timed or not, include those on the perfect crystal, but not any shared ones behind its element's energy.", "Besides those, the learned potential PET-OMat, relaxations with an atom of another element moved into the empty site: 6 min on 16 vCPUs (Intel Xeon), for 64 vacancies at once."]}}